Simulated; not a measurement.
{"formula": "YRuSi", "space_group": "Pnma", "property": "vacancy", "of": {"defect": "Ru vacancy", "charge": 0}, "method": {"name": "r²SCAN supercell, relaxed in a fixed cell", "program": "dft", "known_error": "In 25 pure metals the vacancy's energy was 0.3 eV from the measured one on average and up to 1.1 eV off; no alloy or metallic compound was checked, and of magnetic compounds only two oxides, whose O vacancies were 0.3 and 0.9 eV too high."}, "notes": ["It is in a supercell of 48 atoms that repeats every 10.0 Å.", "In the compound the chemical potential of Ru is at most its element's, and wherever it is lower, the vacancy costs less by as much.", "The remaining notes are on the crystal's structure and ground state.", "A real form can lie above another if it is made at high pressure or temperature. DFT can also misrank two forms, as r²SCAN puts rutile above anatase, and hcp Co above bcc."], "caution": "The crystal's structure or ground state is in some doubt; see the notes after the results.", "structure": {"cell": {"a": 6.997, "b": 4.322, "c": 7.084}, "sites": [["Y", "4c", 0.0138, 0.25, 0.1871], ["Ru", "4c", 0.3477, 0.25, 0.9329], ["Si", "4c", 0.1942, 0.25, 0.6054]], "relaxed_in": "r²SCAN", "starting_structure": "a calculated one from the Materials Project"}, "values": {"formation_energy_with_its_atom_put_in_its_element_eV": 1.47, "the_same_with_no_atom_moved_eV": 1.99, "element_as": "hcp Ru (space group P6_3/mmc)", "change_of_net_moment_muB": 0.0}, "ground_state": {"method": "r²SCAN", "program": "dft", "energy_above_hull_meV_per_atom": 20, "magnetic_order": "none"}, "notes_on_the_results": {"notes": ["Relaxing moves the nearest atoms: 4 Si by 0.09 to 0.20 Å outwards.", "A learned potential (PET-OMat) gave DFT its first guess, and found no other low minimum by pushing the atoms around this vacancy.", "The remaining notes are on the crystal's structure and ground state.", "The crystal lies 20 meV per atom above another structure of this formula, one built by analogy with a form of GdRuSi, in space group P4/nmm."]}, "run_times": {"this_property": ["The learned potential PET-OMat, relaxations of a supercell with a vacancy (47 atoms, 1 defect position): 29 s on 16 vCPUs (AMD EPYC).", "r²SCAN relaxation in a fixed cell, 2 runs (16 k-points): 26 s (47 atoms, 5 steps) and 32 s (48 atoms, 4 steps) on 16 vCPUs (AMD EPYC).", "r²SCAN single point, 5 runs: from 14 s (12 atoms, 864 k-points) to 2.1 min (47 atoms, 6×6×6 k-mesh) on 16 vCPUs (AMD EPYC), summing to 3.9 min.", "r²SCAN single point (12 atoms, 64 k-points): 11 s on 4 vCPUs (AMD EPYC).", "Together these used 86 vCPU-minutes.", "Its runs, timed or not, include those on the perfect crystal, but not any shared ones behind its element's energy."]}}